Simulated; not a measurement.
{"formula": "NaTaSeS", "space_group": "P6_3mc", "property": "electric field gradients and quadrupole couplings", "method": {"name": "r²SCAN", "program": "dft", "known_error": "In our tests on 74 crystals, 83 quadrupole couplings of various elements lay typically 10% from the measured ones, and within 25% four times in five, though small ones can be far off."}, "notes": ["The gradients are for atoms at rest. Vzz is the tensor's principal value of largest size. A coupling is the size of eQVzz/h, for the isotope's tabulated quadrupole moment Q (Stone, IAEA, INDC(NDS)-0833, 2021).", "Spin–orbit coupling is left out, which can move the gradients at and beside Ta. In our tests it moved some heavy elements' by next to nothing, and Bi's in Bi₂Se₃ by over half."], "structure": {"cell": {"a": 3.462, "c": 14.554}, "sites": [["Na", "2a", 0, 0, 0], ["Ta", "2a", 0, 0, 0.2389], ["Se", "2b", "1/3", "2/3", 0.3538], ["S", "2b", "1/3", "2/3", 0.1342]], "relaxed_in": "r²SCAN", "starting_structure": "a calculated one from the Open Quantum Materials Database"}, "values": {"sites": {"Na": {"Vzz_1e21_V_per_m2": -0.87, "asymmetry": 0.0, "Vzz_axis": "along c", "isotope": "23Na", "quadrupole_coupling_size_MHz": 2.18, "highest_NQR_line_MHz": 1.09}, "Ta": {"Vzz_1e21_V_per_m2": -8.13, "asymmetry": 0.0, "isotope": "181Ta", "quadrupole_coupling_size_MHz": 623, "highest_NQR_line_MHz": 134}, "Se": {"Vzz_1e21_V_per_m2": -0.64, "asymmetry": 0.0}, "S": {"Vzz_1e21_V_per_m2": -1.38, "asymmetry": 0.0, "isotope": "33S", "quadrupole_coupling_size_MHz": 2.32, "highest_NQR_line_MHz": 1.16}}}, "ground_state": {"method": "r²SCAN", "program": "dft", "energy_above_hull_meV_per_atom": 8, "magnetic_order": "none"}, "notes_on_the_results": {"notes": ["The remaining notes are on the crystal's structure and ground state.", "At its size, the gap in r²SCAN is typically 20 to 40% too narrow, by our tests, and can be under half the real one."]}, "run_times": {"this_property": ["r²SCAN single point with electric field gradients (8 atoms, 363 k-points): 12 s on 4 vCPUs (Intel Xeon)."]}}